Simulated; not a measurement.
{"formula": "Fe14NiRh", "space_group": "Cmmm", "property": "relaxed structure and formation energy", "method": {"name": "r²SCAN", "program": "dft", "known_error": "On magnetic metals in our tests, it missed measured formation enthalpies by 0.08 eV per atom and volumes by 2% on average. Its competing phases and elements may have used any of our builds. Put on one zero, their energies agreed within 0.13 meV per atom in nine of ten, but about one magnetic run in fifty ended in another state."}, "notes": ["A learned potential took the relaxation's first steps, and DFT finished it. No distortion of lower symmetry was looked for, except any that an order of spins or orbitals brings, so the crystal may be unstable against one.", "The hull is built from a list of measured and predicted phases of these elements, in the same method. Most of those were relaxed by a learned potential and then loosely by DFT, which in a few left the potential's cell as it was.", "In our tests the cohesive energies of 22 transition metals missed by 0.4 eV per atom on average, and a compound carries its elements' errors in proportion.", "The states at the Fermi level are averaged over about 0.1 eV.", "A label such as Fe1 counts that element's sites, in the structure's order.", "The formation energy is relative to ferromagnetic bcc Fe, ferromagnetic fcc Ni and fcc Rh.", "Our list of phases has no other structure of this formula, so none was compared.", "r²SCAN puts the magnetic metals Cr, Fe and Co too low in energy beside many of their compounds, so one that has been made can seem unstable, most of all where that element is among its competing phases. In our tests, the formation energies of CoSb, Co₂P, Zr₂Co, HfCo₂, FeGe, FeSi and Cr₃Si lay about 0.1 to 0.2 eV per atom above measured ones, but those of Pt's alloys with Cr or Fe (CrPt₃, FePt, FePt₃ and Fe₃Pt) lay about as far below.", "The calculation leaves out spin–orbit coupling, which is strong on Rh, and can change or remove the moments, and with them the order and any gap.", "r²SCAN can give a metal moments that are too large, or that the real one lacks, and can choose the wrong order."], "values": {"formation_energy_eV_per_atom": -0.058, "energy_above_hull_meV_per_atom": 10, "cohesive_energy_eV_per_atom": 4.77, "band_gap_eV": 0.0, "states_at_fermi_level_per_eV_per_atom": 0.5, "unenhanced_sommerfeld_coefficient_mJ_per_K2_per_mol_of_atoms": 1.17, "density_g_per_cm3": 8.22, "volume_Å3_per_atom": 11.91, "magnetic_order": "ferromagnetic", "kind_of_order_is_decided_in_this_method": true, "net_moment_μB_per_formula_unit": 39.83, "dimensions_of_bonding": 3, "is_polar": false, "nearest_neighbours_Å": {"Fe–Fe": 2.45, "Fe–Ni": 2.5, "Fe–Rh": 2.5}, "neighbours": {"Fe1, Fe2 and Fe3": "14 Fe (8 at 2.45 to 2.50 and 6 at 2.86 to 2.88 Å)", "Fe4": "10 Fe (4 at 2.50, 2 at 2.87 and 4 at 2.91 Å), 2 Ni at 2.50 Å and 2 Rh at 2.50 Å", "Fe5": "12 Fe (8 at 2.48 to 2.51 and 4 at 2.87 to 2.88 Å), 1 Ni at 2.89 Å and 1 Rh at 2.89 Å", "Fe6": "12 Fe (6 at 2.45 to 2.51 and 6 at 2.84 to 2.91 Å), 1 Ni at 2.51 Å and 1 Rh at 2.52 Å", "Ni": "12 Fe (4 at 2.50, 4 at 2.51 and 4 at 2.89 Å) and 2 Rh at 2.87 Å", "Rh": "12 Fe (4 at 2.50, 4 at 2.52 and 4 at 2.89 Å) and 2 Ni at 2.87 Å"}, "lowest_mixture_of_other_formulas": [{"formula": "Fe15Ni", "space_group": "Pm-3m", "share_of_atoms": 0.429, "formation_energy_eV_per_atom": -0.029, "structure_is_by_analogy": true}, {"formula": "Fe8Ni", "space_group": "I4/mmm", "share_of_atoms": 0.321, "formation_energy_eV_per_atom": -0.044, "structure_is_from": "Alexandria"}, {"formula": "Fe3Rh", "space_group": "P4/mmm", "share_of_atoms": 0.25, "formation_energy_eV_per_atom": -0.165, "structure_is_from": "Alexandria"}], "energy_above_that_mixture_meV_per_atom": 10}, "structure": {"cell": {"a": 5.733, "b": 8.178, "c": 8.127}, "sites": [["Fe", "2a", 0, 0, 0], ["Fe", "2b", 0.5, 0, 0], ["Fe", "4e", 0.25, 0.25, 0], ["Fe", "4f", 0.25, 0.25, 0.5], ["Fe", "8n", 0, 0.2504, 0.2485], ["Fe", "8o", 0.2522, 0, 0.2459], ["Ni", "2c", 0.5, 0, 0.5], ["Rh", "2d", 0, 0, 0.5]], "relaxed_in": "r²SCAN", "before_relaxation": {"source": "a calculated one from the Alexandria database", "space_group": "Cmmm", "cell": {"a": 5.719, "b": 8.159, "c": 8.153}, "sites": [["Fe", "2a", 0, 0, 0], ["Fe", "2b", 0.5, 0, 0], ["Fe", "4e", 0.25, 0.25, 0], ["Fe", "4f", 0.25, 0.25, 0.5], ["Fe", "8n", 0, 0.2503, 0.2488], ["Fe", "8o", 0.2528, 0, 0.2444], ["Ni", "2c", 0.5, 0, 0.5], ["Rh", "2d", 0, 0, 0.5]]}}, "run_times": {"relaxation_and_ground_state": ["The learned potential PET-OMat, first guess at the structure, which DFT may not use (16 atoms): 8 s on 4 vCPUs (AMD EPYC).", "r²SCAN single point, 2 runs (16 atoms): 27 s (48 k-points, spin-polarised) and 31 s (256 k-points, light settings) on 4 vCPUs (Intel Xeon).", "r²SCAN single point, 39 runs (spin-polarised): from 9 s (16 atoms, 256 k-points, light settings) to 71 s (32 atoms, 128 k-points, light settings) on 16 vCPUs, summing to 13 min.", "r²SCAN relaxation, 5 runs (16 atoms, spin-polarised): from 24 s (240 k-points, 5 steps) to 60 s (1,024 k-points, 4 steps) on 16 vCPUs (AMD EPYC), summing to 3.2 min.", "r²SCAN single point with band energies (16 atoms, 1,024 k-points, bands at 193 k-points, spin-polarised): 47 s on 16 vCPUs (AMD EPYC).", "Together these used 4.6 vCPU-hours."]}}